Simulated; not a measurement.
{"material": "amorphous SiO₂/largely crystalline HfO₂ with an oxide layer of Pr, at 3.6×10¹⁴ cations/cm²", "family": "thinner and thicker dipole layers between amorphous silica and largely crystalline hafnia", "design": {"dopant": "Pr", "codopant": null, "share": 50, "cations": 4}, "added_cations_1e14_per_cm2": {"Pr": 3.63}, "method": "Learned potentials made this structure. NEP89 quenched the two films, and PET-MAD relaxed them, and then, with every mass set to 25 u, melted the middle of the stack at 5000 K, held it at 3200 K for 4.5 ps, cooled it to 1400 K in 9 ps and then to 100 K, and relaxed it. r²SCAN in our DFT code at 500 eV (PAW, Γ point, dipole correction) then relaxed it for up to 12 steps, towards 0.12 eV/Å. Atoms tagged 0 stayed where the potentials put them, and those tagged 2 moved as one body. The undoped stacks' and crystalline oxides' values were calculated beforehand in our DFT code, with the same PAW files. A threshold shift is the vacuum step of a blank, which is the same stack with a layer of HfO₂, less this stack's. The learned potential is poor for open 4f shells, so it melted La in place of Pr, and only the DFT relaxation tells the two apart. There Pr is trivalent, with its 4f electrons held in the core, so their levels are left out of the gap. The blank's layer has as many cations as this one. What HSE06 adds to the blank is taken from a blank with eight. No cell was tested for whether bonds still join the silica to the hafnia.", "check_against_measurements": "At this dose the method failed its check. With La, Al and Y, mean shifts from the blank were 0.165 V off, where predicting no shift gives 0.166, though the three came out in the measured order. From the stack with no layer, which wasn't the check's zero, they were 0.05 V off. The measured values were interpolated or scaled from other doses, and the other elements and quantities are unchecked at this one. No measured shift was compared for Pr.", "limits": "There is no silicon channel, gate metal or fixed charge, and the layer was put at the interface by hand. The potentials have no explicit long-range electrostatics. PET-MAD's energies favour large dipoles more than r²SCAN's do, so it probably exaggerates differences between layers. The slab's free faces can set its gap. The melt's height is fixed by an assumed volume for each oxide, which the added thickness mostly repeats.", "note": "This is one small glass. Its step scatters from glass to glass by 0.6 to 1.2 V, depending on the layer, so only the mean of many is a prediction. A state's shares are as our DFT code divides it among the atoms, and another division would give other shares.", "caution": "Some of these results are doubtful; see the notes after them.", "zero_of_the_shifts": "The blank only adds HfO₂ to HfO₂, which should shift nothing, yet its vacuum step lies 0.21 ± 0.05 V from that of the stack with no layer, for an unknown cause. So the zero of these shifts is unsure by about that much, and those from the blank were mostly more negative than the measured ones.", "threshold_shift_of_all_cells_V": {"mean": -0.309, "standard_error": 0.072, "cells": 127, "mean_from_the_stack_with_no_layer": -0.095}, "r2SCAN": {"vacuum_step_hafnia_less_silica_eV": -0.81, "slab_gap_eV": 4.283, "highest_filled_state_shares": {"O": 0.96, "Si": 0.01, "Hf": 0.02, "Pr": 0.01}, "lowest_empty_state_shares": {"O": 0.5, "Si": 0.02, "Hf": 0.4, "Pr": 0.09}, "threshold_shift_V": 0.049, "largest_force_left_eV_per_angstrom": 0.024, "dopants": {"Pr": {"effective_coordination_number": 5.34, "oxygen_bond_angstrom": 2.436, "share_of_its_oxygens_on_Si": 0.44, "share_of_its_oxygens_on_Hf": 0.72}}, "Si_O_Si_bridges": 43, "oxygens_on_one_Si": 10, "O_O_bonds": 0}, "structure_from_the_learned_potentials": {"cell_angstrom": [10.5, 10.5, 28.0], "elements": "O Si O O O Si Si Si Si O O Si O O Si O O Si O O O Si O O O O O Si Si Si O O O O O Si O Si O Si O O O Si Si O O O Si Si O O Si O Si O O O O O O Si O O Si O O O O O O Si Hf O O Hf O Hf O Hf O O Hf O Hf O O O O O Hf Hf Hf O O Hf O O O Hf O Hf O Hf O O O O Hf Hf Hf Hf O Hf O O O Hf O O O O O Hf O Hf O O O O Hf O O O O Hf O O O O O Hf O O O O Pr O O O Pr O Pr Pr", "tags": "0001011010000111101011011110001101000101110000011001111010000110010101112222112111222211111122212211222211112211122221122121221111122111212222111111111111", "positions_angstrom": [[9.705, 2.914, 5.374], [5.353, 4.503, 6.784], [2.316, 9.972, 5.898], [3.891, 2.101, 9.588], [0.91, 6.389, 7.714], [9.617, 5.992, 11.997], [3.307, 6.654, 15.569], [0.956, 6.766, 6.115], [1.219, 7.707, 11.574], [6.154, 0.969, 7.98], [7.594, 1.298, 5.812], [10.492, 2.656, 8.524], [0.578, 3.699, 7.428], [10.397, 8.552, 11.25], [5.09, 0.163, 11.996], [1.782, 7.214, 10.165], [1.819, 10.268, 10.487], [9.18, 1.547, 6.15], [5.973, 1.421, 12.421], [6.654, 5.392, 6.405], [9.828, 4.418, 12.167], [2.133, 10.222, 12.081], [1.204, 1.643, 8.902], [0.988, 0.325, 13.07], [4.748, 3.042, 14.374], [4.05, 3.273, 16.905], [6.49, 6.304, 10.126], [7.882, 5.614, 7.411], [3.874, 9.891, 6.435], [2.011, 6.292, 8.9], [0.639, 6.473, 12.407], [8.812, 10.17, 12.388], [5.508, 2.968, 6.267], [6.47, 3.712, 10.735], [10.183, 0.298, 5.801], [0.75, 9.684, 6.364], [4.953, 0.424, 5.732], [7.901, 7.095, 9.721], [9.308, 1.839, 7.749], [2.999, 3.379, 10.306], [9.749, 0.08, 9.903], [3.923, 3.966, 11.523], [0.666, 5.363, 5.292], [6.073, 1.426, 6.414], [3.725, 6.947, 6.597], [9.153, 5.271, 6.566], [5.13, 4.514, 8.406], [2.373, 4.707, 9.425], [10.498, 3.176, 11.376], [10.303, 4.247, 6.107], [4.221, 5.457, 6.14], [9.923, 3.3, 9.866], [0.782, 0.131, 9.311], [0.74, 9.001, 17.155], [6.343, 4.695, 9.529], [3.804, 10.355, 7.999], [1.621, 2.963, 11.239], [2.442, 7.147, 5.661], [4.506, 8.368, 6.36], [0.769, 9.697, 7.997], [0.193, 8.203, 5.898], [9.151, 9.502, 10.957], [5.441, 9.387, 12.885], [7.91, 7.113, 8.061], [4.909, 0.551, 8.949], [7.915, 8.61, 10.349], [7.689, 4.542, 8.632], [5.234, 10.349, 10.355], [3.37, 6.848, 8.194], [3.493, 0.548, 12.365], [9.137, 6.302, 10.441], [9.845, 0.695, 13.169], [0.902, 6.372, 22.27], [0.894, 2.37, 20.702], [0.902, 4.896, 20.886], [4.4, 1.118, 22.282], [3.736, 0.398, 15.538], [9.912, 10.3, 16.276], [2.652, 5.222, 22.702], [0.884, 2.002, 18.366], [2.612, 3.489, 19.064], [6.222, 8.923, 19.144], [6.15, 3.782, 21.176], [6.152, 10.47, 22.708], [0.899, 1.115, 22.281], [7.898, 10.149, 20.887], [4.629, 9.087, 17.131], [2.656, 8.096, 15.644], [2.657, 8.495, 18.868], [0.881, 3.463, 16.953], [5.549, 3.38, 12.505], [4.505, 2.15, 18.524], [7.901, 6.371, 22.272], [4.397, 7.619, 20.694], [0.9, 10.15, 20.88], [2.658, 9.778, 16.93], [2.649, 2.412, 22.656], [7.896, 2.372, 20.696], [9.703, 3.493, 19.033], [8.789, 7.596, 14.85], [6.153, 7.662, 22.65], [7.9, 1.12, 22.28], [4.401, 10.147, 20.893], [2.65, 3.78, 21.18], [2.816, 0.917, 18.43], [4.635, 6.484, 14.677], [9.494, 1.152, 17.93], [1.094, 5.894, 17.916], [6.15, 9.033, 21.178], [9.649, 9.036, 21.166], [7.798, 2.39, 18.47], [2.542, 4.652, 17.387], [8.27, 8.996, 16.731], [4.401, 6.366, 22.277], [2.644, 7.664, 22.647], [9.643, 2.416, 22.658], [7.896, 7.621, 20.687], [0.663, 7.699, 18.635], [1.213, 0.869, 16.497], [9.651, 5.227, 22.7], [4.4, 4.895, 20.887], [7.984, 3.741, 17.025], [9.651, 7.667, 22.637], [4.728, 7.684, 18.505], [4.397, 2.368, 20.697], [2.649, 9.033, 21.172], [10.1, 8.984, 14.737], [9.294, 6.456, 18.523], [3.845, 6.266, 17.194], [6.383, 6.676, 17.864], [7.875, 7.919, 18.469], [9.652, 10.472, 22.698], [6.151, 5.22, 22.7], [9.186, 5.939, 15.803], [2.442, 5.264, 15.409], [9.715, 4.864, 17.388], [2.646, 10.47, 22.701], [6.883, 8.063, 14.684], [7.9, 4.899, 20.885], [0.903, 7.621, 20.683], [6.147, 2.413, 22.651], [9.648, 3.784, 21.181], [6.083, 3.444, 19.094], [9.612, 8.913, 19.147], [6.202, 1.279, 17.712], [8.566, 6.765, 12.953], [2.762, 2.234, 14.822], [6.472, 4.845, 13.511], [9.379, 0.995, 14.673], [2.309, 8.614, 12.354], [5.926, 10.049, 15.53], [9.827, 1.983, 12.203], [5.932, 4.652, 15.783], [5.962, 7.094, 12.839]]}, "structure_after_r2SCAN": {"cell_angstrom": [10.5, 10.5, 28.0], "elements": "O Si O O O Si Si Si Si O O Si O O Si O O Si O O O Si O O O O O Si Si Si O O O O O Si O Si O Si O O O Si Si O O O Si Si O O Si O Si O O O O O O Si O O Si O O O O O O Si Hf O O Hf O Hf O Hf O O Hf O Hf O O O O O Hf Hf Hf O O Hf O O O Hf O Hf O Hf O O O O Hf Hf Hf Hf O Hf O O O Hf O O O O O Hf O Hf O O O O Hf O O O O Hf O O O O O Hf O O O O Pr O O O Pr O Pr Pr", "tags": "0001011010000111101011011110001101000101110000011001111010000110010101112222112111222211111122212211222211112211122221122121221111122111212222111111111111", "positions_angstrom": [[9.705, 2.914, 5.374], [5.353, 4.503, 6.784], [2.316, 9.972, 5.898], [3.936, 2.056, 9.578], [0.91, 6.389, 7.714], [9.548, 5.896, 11.909], [3.106, 6.061, 15.23], [0.956, 6.766, 6.115], [1.139, 7.65, 11.576], [6.154, 0.969, 7.98], [7.594, 1.298, 5.812], [10.492, 2.656, 8.524], [0.578, 3.699, 7.428], [10.38, 8.544, 11.175], [5.123, -0.045, 11.936], [1.769, 7.139, 10.202], [1.823, 10.233, 10.456], [9.18, 1.547, 6.15], [6.036, 1.183, 12.369], [6.654, 5.392, 6.405], [9.846, 4.351, 12.139], [2.146, 10.113, 12.033], [1.204, 1.643, 8.902], [1.018, 0.222, 13.053], [4.582, 2.758, 14.137], [3.97, 2.731, 16.65], [6.509, 6.232, 10.152], [7.882, 5.614, 7.411], [3.874, 9.891, 6.435], [2.011, 6.292, 8.9], [0.507, 6.461, 12.42], [8.784, 10.181, 12.29], [5.508, 2.968, 6.267], [6.508, 3.566, 10.661], [10.183, 0.298, 5.801], [0.75, 9.684, 6.364], [4.953, 0.424, 5.732], [7.904, 7.056, 9.71], [9.308, 1.839, 7.749], [3.044, 3.386, 10.256], [9.74, 0.086, 9.859], [4.013, 4.016, 11.4], [0.666, 5.363, 5.292], [6.073, 1.426, 6.414], [3.725, 6.947, 6.597], [9.153, 5.271, 6.566], [5.13, 4.514, 8.406], [2.378, 4.687, 9.374], [10.56, 3.136, 11.366], [10.303, 4.247, 6.107], [4.221, 5.457, 6.14], [9.944, 3.278, 9.875], [0.778, 0.131, 9.3], [0.609, 8.461, 16.848], [6.348, 4.622, 9.529], [3.804, 10.355, 7.999], [1.688, 2.954, 11.22], [2.442, 7.147, 5.661], [4.506, 8.368, 6.36], [0.769, 9.697, 7.997], [0.193, 8.203, 5.898], [9.13, 9.49, 10.885], [5.428, 9.12, 12.756], [7.91, 7.113, 8.061], [4.909, 0.551, 8.949], [7.909, 8.576, 10.298], [7.689, 4.542, 8.632], [5.225, 10.238, 10.291], [3.37, 6.848, 8.194], [3.529, 0.402, 12.322], [9.177, 6.249, 10.34], [9.853, 0.607, 13.119], [0.787, 5.738, 21.945], [0.779, 1.736, 20.377], [0.787, 4.262, 20.561], [4.285, 0.484, 21.957], [3.602, -0.107, 15.277], [9.81, 9.829, 16.052], [2.537, 4.588, 22.377], [0.8, 1.445, 18.093], [2.464, 2.879, 18.751], [6.103, 8.29, 18.818], [6.034, 3.148, 20.851], [6.037, 9.836, 22.384], [0.783, 0.481, 21.957], [7.783, 9.515, 20.563], [4.493, 8.516, 16.822], [2.459, 7.5, 15.369], [2.547, 7.883, 18.547], [0.803, 2.891, 16.628], [5.54, 3.142, 12.414], [4.413, 1.54, 18.201], [7.786, 5.737, 21.948], [4.282, 6.985, 20.37], [0.785, 9.516, 20.556], [2.543, 9.221, 16.606], [2.534, 1.778, 22.332], [7.78, 1.738, 20.372], [9.599, 2.928, 18.702], [8.602, 7.204, 14.723], [6.038, 7.027, 22.325], [7.784, 0.486, 21.956], [4.286, 9.512, 20.568], [2.535, 3.146, 20.856], [2.744, 0.319, 18.154], [4.393, 5.94, 14.295], [9.373, 0.59, 17.7], [0.997, 5.33, 17.606], [6.035, 8.399, 20.853], [9.534, 8.402, 20.842], [7.712, 1.852, 18.151], [2.43, 4.079, 17.109], [8.185, 8.456, 16.496], [4.286, 5.732, 21.952], [2.529, 7.03, 22.322], [9.528, 1.782, 22.333], [7.781, 6.987, 20.362], [0.557, 7.126, 18.308], [1.119, 0.336, 16.275], [9.536, 4.593, 22.375], [4.284, 4.261, 20.562], [7.866, 3.233, 16.722], [9.536, 7.033, 22.312], [4.593, 7.11, 18.165], [4.282, 1.734, 20.372], [2.534, 8.398, 20.848], [9.841, 8.654, 14.42], [9.188, 5.841, 18.226], [3.753, 5.667, 16.827], [6.263, 6.084, 17.485], [7.77, 7.296, 18.185], [9.536, 9.838, 22.373], [6.035, 4.586, 22.376], [9.126, 5.491, 15.521], [2.258, 4.651, 15.119], [9.626, 4.308, 17.032], [2.53, 9.836, 22.376], [6.659, 7.55, 14.595], [7.785, 4.265, 20.56], [0.787, 6.987, 20.359], [6.032, 1.779, 22.326], [9.533, 3.15, 20.856], [5.973, 2.84, 18.771], [9.49, 8.303, 18.83], [6.123, 0.702, 17.351], [8.359, 6.569, 12.758], [2.62, 1.822, 14.604], [6.509, 4.504, 13.439], [9.381, 0.789, 14.628], [2.271, 8.52, 12.332], [5.806, 9.621, 15.316], [9.953, 1.937, 12.227], [5.824, 4.289, 15.662], [5.815, 6.724, 12.681]]}, "notes_on_the_results": {"known_limit": "Where our DFT code holds a lanthanide's 4f shell in the core, it uses pslibrary's PAW files with an added f projector. That projector was set by agreement with VASP, so a repeat in VASP isn't wholly independent. "}, "run_times": ["melt and quench of 2 cells with the learned potential PET-MAD, 64 runs (154 atoms): 2,975 to 7,373 s each on 4 vCPUs (AMD EPYC, Intel Xeon).", "r²SCAN relaxation in our DFT code, 128 runs (154 atoms): 126 to 710 s each on 16 vCPUs (AMD EPYC, Intel Xeon).", "HSE06 single point in our DFT code, 4 runs (154 atoms): 412 to 942 s each on 16 vCPUs (AMD EPYC, Intel Xeon)."]}